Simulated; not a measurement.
{"formula": "CaRhIr2Ga4", "space_group": "R-3m", "property": "optical response and colour of a metal", "method": {"name": "r²SCAN", "program": "dft", "known_error": "In our tests on 21 metals, its reflectance near 633 nm missed the measured one by 4 percentage points in the median, but by 19 to 28 in copper, TiN and AuAl₂, and in an earlier test by 38 in VN."}, "notes": ["The spectrum is that of independent particles, without local fields or spin–orbit coupling. The free electrons' damping isn't calculated, but taken as 0.1 eV. The transitions between bands are smeared by 0.1 eV, and their lifetimes, which would smooth peaks and dips, are left out.", "A reflectance is a flat surface's at normal incidence, and the colour is that of its mirror reflection in daylight. They and ε are means over polarisations. The film is free-standing and has that mean ε, and the sunlight is AM1.5G. The sphere is far smaller than the wavelength, and a value for a range is a mean over photon energy. The dip is the lowest clear local minimum from 390 to 750 nm, and its place is only rough.", "The lowest plasmon is taken as the first energy at which ε₁ rises through zero with an ε₂ under 2, or under 5 if that zero is sharp. The strongest peak of energy loss can lie far higher. Over 8 eV ε₁ often grazes zero, so the plasmon can be many eV wide, and another zero could have counted. Its energy hasn't been tested against measurement."], "structure": {"cell": {"a": 4.205, "c": 26.245}, "sites": [["Ca", "3a", 0, 0, 0], ["Rh", "3b", 0, 0, 0.5], ["Ir", "6c", 0, 0, 0.236], ["Ga", "6c", 0, 0, 0.1324], ["Ga", "6c", 0, 0, 0.4032]], "relaxed_in": "r²SCAN", "starting_structure": "a calculated one from the Alexandria database"}, "values": {"unscreened_plasma_energy_of_free_electrons_eV": 3.53, "least_unscreened_plasma_energy_over_polarisations_eV": 1.73, "polarisation_of_plasmon_and_onset": "across c", "lowest_plasmon_eV": 17.69, "interband_onset_eV": null, "reflectance_percent": {"450 nm": 45, "550 nm": 56, "633 nm": 53, "650 nm": 53}, "permittivity_at_633_nm": {"ε1": 3.6, "ε2": 22}, "dip_in_reflectance": {"wavelength_nm": 440, "reflectance_percent": 44}, "interband_ε2": {"0.5 eV": 51, "0.75 eV": 34, "1 eV": 25, "1.25 eV": 21, "1.5 eV": 20, "2 eV": 22, "3 eV": 13, "5 eV": 5.6}, "colour_CIELAB": {"L*": 79, "a*": -4, "b*": 8, "C*": 9}, "sunlight_absorbed_by_an_opaque_piece_percent": 46, "daylight_through_a_10_nm_film_percent": 23, "width_of_hyperbolic_range_eV": 0.0, "absorption_of_a_small_sphere_in_water_um2_per_um3": {"400 to 700 nm": 16, "700 to 1350 nm": 5.0}, "mean_interband_ε2_from_800_to_2500_nm": 28}, "ground_state": {"method": "r²SCAN", "program": "dft", "energy_above_hull_meV_per_atom": 52, "magnetic_order": "none"}, "notes_on_the_results": {"notes": ["The free electrons' plasma energy is 3.53 eV (4.1 across c and 1.7 along c). The plasmon is given for light polarised across c, where the crystal conducts best. That polarisation's ε₁ first rises through zero at 1.82 eV, but with an ε₂ of 20 that is too damped to count as a plasmon. The lowest zero that is sharp, or has little loss, is the plasmon at 17.69 eV.", "For light polarised across c, the ε₂ of the transitions between bands is already over 1 at 0.3 eV, the lowest energy that is looked at, so no onset is given. A clear window, in which it stays under 1 just above the plasmon, is looked for only where the plasmon lies under 5 eV.", "At 633 nm, depending on the polarisation, it reflects 55% across c and 50% along c, a contrast of 5 points.", "Between 0.5 and 5 eV, a small sphere of it in water absorbs with its most prominent peak at 4.40 eV, where its cross-section for each volume is 59 μm² per μm³ and ε is −1.1 + 6.1i for the polarisation that absorbs most. The sphere's plasmon needs ε₁ near −3.5 and a small ε₂.", "From 0.36 eV to 1.81 eV, ε₁ is negative for one polarisation and positive for another, and that is the widest of several such stretches. But to count as hyperbolic it has to be larger in size than ε₂ in both, and no such range is 0.05 eV wide. Within that stretch it comes nearest at 0.64 eV, where ε is −29 + 60i across c and 8.3 + 17i along c."]}, "run_times": {"this_property": ["r²SCAN single point with independent-particle optics (8 atoms, 400 k-points, 119 bands, k·p interpolation between the k-points): 2.0 min on 4 vCPUs (Intel Xeon)."]}}